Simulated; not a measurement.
{"material": "amorphous SiO₂/largely crystalline HfO₂ with an oxide layer of 75% Yb and 25% In", "family": "dipole layers between amorphous silica and largely crystalline hafnia", "design": {"dopant": "Yb", "codopant": "In", "share": 25}, "added_cations_1e14_per_cm2": {"In": 1.81, "Yb": 5.44}, "method": "Learned potentials made this structure. NEP89 quenched the two films, and PET-MAD relaxed them, and then, with every mass set to 25 u, melted the middle of the stack at 5000 K, held it at 3200 K for 4.5 ps, cooled it to 1400 K in 9 ps and then to 100 K, and relaxed it. r²SCAN in VASP at 420 eV (PAW, Γ point, dipole correction) then relaxed it for up to 12 steps, towards 0.12 eV/Å. Atoms tagged 0 stayed where the potentials put them, and those tagged 2 moved as one body. A threshold shift is the vacuum step of a blank, which is the same stack with a layer of HfO₂, less this stack's. The learned potential is poor for open 4f shells, so it melted Lu in place of Yb, and only the DFT relaxation tells the two apart. There Yb is trivalent, with its 4f electrons held in the core, so their levels are left out of the gap. Our DFT code has no PAW file of Eu, Gd or Yb with 4f in the core, so VASP calculated these cells. The undoped ones are our DFT code's.", "check_against_measurements": "This method missed its check: for six elements, differences between mean shifts were 0.32 V off, where 0.25 was allowed and predicting no change gives 0.44. That supports a large change's direction, and not its size. The other quantities are unchecked. No measured shift was compared for In. No measured shift was compared for Yb.", "limits": "There is no silicon channel, gate metal or fixed charge, and the layer was put at the interface by hand. The potentials have no explicit long-range electrostatics. PET-MAD's energies favour large dipoles more than r²SCAN's do, so it probably exaggerates differences between layers. The slab's free faces can set its gap. The melt's height is fixed by an assumed volume for each oxide, which the added thickness mostly repeats.", "note": "This is one small glass. Its step scatters from glass to glass by 0.6 to 1.2 V, depending on the layer, so only the mean of many is a prediction. A state's shares are of its weight inside VASP's PAW spheres, and another division would give other shares.", "zero_of_the_shifts": "The blank only adds HfO₂ to HfO₂, which should shift nothing, yet its vacuum step lies 0.26 ± 0.05 V from that of the stack with no layer, for an unknown cause. So the zero of these shifts is unsure by about that much, and those from the blank were mostly more negative than the measured ones. This layer's mean shift is negative from the blank and positive from the stack with no layer, so the calculation doesn't show which way it moves a threshold.", "threshold_shift_of_all_cells_V": {"mean": -0.165, "standard_error": 0.072, "cells": 125, "mean_from_the_stack_with_no_layer": 0.103}, "r2SCAN": {"vacuum_step_hafnia_less_silica_eV": -1.27, "slab_gap_eV": 4.215, "highest_filled_state_shares": {"O": 0.91, "Si": 0.0, "Hf": 0.02, "Yb": 0.07, "In": 0.0}, "lowest_empty_state_shares": {"O": 0.36, "Si": 0.01, "Hf": 0.2, "Yb": 0.1, "In": 0.33}, "threshold_shift_V": 0.354, "largest_force_left_eV_per_angstrom": 0.115, "dopants": {"In": {"effective_coordination_number": 4.89, "oxygen_bond_angstrom": 2.126, "share_of_its_oxygens_on_Si": 0.4, "share_of_its_oxygens_on_Hf": 0.5}, "Yb": {"effective_coordination_number": 4.76, "oxygen_bond_angstrom": 2.161, "share_of_its_oxygens_on_Si": 0.52, "share_of_its_oxygens_on_Hf": 0.39}}, "Si_O_Si_bridges": 41, "oxygens_on_one_Si": 14, "O_O_bonds": 0}, "structure_from_the_learned_potentials": {"cell_angstrom": [10.5, 10.5, 30.0], "elements": "O O O O O O O O O O Si O O Si O Si O Si Si Si O O Si O Si Si O O O O O O O O O Si Si Si Si O O O O Si Si Si Si O O O O O O Si O Si Si Si O Si Si O O O Si O O O O O O O O O Hf O O Hf O O O O Hf Hf O Hf Hf O O O O O O O Hf Hf Hf O O O Hf O O O O Hf O O O O O Hf Hf O O O O Hf O O O Hf Hf O O Hf Hf O O O Hf O Hf O O Hf Hf O Hf O Hf O O O O Yb O O O In O In O O Yb Yb O O O O O Yb Yb Yb", "tags": "11111101011001100110110011000111111010000000110010101101010001010100000021221212222211112112111112211221111222121222221121212211222221111121221111111111111111111111", "positions_angstrom": [[5.072, 5.061, 13.13], [3.03, 6.798, 13.242], [9.713, 10.257, 11.314], [3.241, 2.114, 11.373], [10.153, 4.829, 11.434], [0.527, 4.036, 14.154], [4.453, 9.65, 7.198], [8.629, 4.138, 13.409], [8.537, 1.467, 6.75], [8.738, 6.944, 11.348], [3.716, 5.519, 12.451], [7.376, 3.233, 5.437], [0.946, 4.693, 7.439], [6.884, 3.171, 16.319], [5.576, 0.012, 10.929], [6.876, 3.673, 9.36], [5.668, 2.308, 6.962], [5.587, 9.229, 11.931], [1.805, 1.943, 10.594], [7.638, 4.477, 6.478], [7.62, 4.667, 10.423], [6.957, 2.118, 9.882], [7.037, 1.801, 6.222], [3.736, 7.984, 9.258], [10.097, 4.797, 13.079], [10.494, 10.314, 9.919], [4.227, 7.091, 6.851], [0.634, 2.072, 7.03], [2.06, 8.692, 7.332], [7.598, 6.902, 13.802], [3.97, 5.91, 10.876], [4.254, 9.096, 12.894], [8.821, 0.832, 13.648], [2.664, 4.315, 12.647], [9.474, 8.759, 13.379], [10.15, 5.696, 7.462], [8.851, 7.333, 12.947], [1.544, 3.213, 7.768], [5.978, 0.838, 9.609], [6.539, 0.26, 5.845], [0.088, 8.867, 9.164], [5.784, 6.479, 8.827], [7.687, 3.846, 7.976], [4.573, 2.698, 8.088], [3.639, 8.105, 14.033], [4.794, 7.014, 10.021], [0.469, 8.68, 7.582], [9.09, 5.178, 6.337], [5.688, 7.874, 11.046], [5.279, 3.87, 9.002], [6.836, 9.439, 12.877], [10.352, 9.984, 6.806], [0.983, 2.386, 11.978], [9.84, 10.281, 12.926], [9.738, 0.863, 8.937], [2.454, 2.71, 12.726], [5.798, 6.813, 7.22], [9.015, 5.557, 10.496], [4.536, 1.378, 9.044], [9.944, 0.983, 7.336], [3.575, 8.362, 7.668], [10.158, 6.401, 13.555], [6.461, 5.6, 6.391], [1.486, 0.418, 10.15], [6.073, 9.755, 7.062], [5.038, 0.027, 15.37], [9.519, 5.755, 8.956], [6.605, 8.215, 6.91], [3.15, 3.108, 7.427], [6.627, 10.364, 8.477], [1.504, 2.949, 9.356], [10.481, 7.232, 7.065], [4.644, 1.304, 22.746], [3.546, 3.649, 16.46], [1.142, 8.025, 24.135], [1.14, 9.278, 22.552], [1.83, 2.693, 18.85], [6.391, 5.44, 23.035], [6.356, 5.191, 20.927], [1.144, 6.553, 22.748], [6.39, 4.065, 24.505], [8.138, 9.28, 22.552], [9.892, 5.442, 23.035], [4.644, 2.773, 24.137], [8.479, 3.225, 16.325], [1.017, 3.923, 20.279], [9.724, 6.339, 18.881], [7.424, 9.314, 16.115], [8.142, 6.556, 22.745], [2.082, 5.938, 16.273], [4.395, 2.056, 19.592], [1.145, 4.027, 22.555], [1.268, 10.159, 18.782], [8.031, 10.376, 18.721], [1.49, 0.269, 15.392], [1.158, 9.166, 20.446], [2.783, 0.949, 18.8], [2.894, 1.625, 24.563], [2.892, 4.066, 24.514], [6.454, 10.448, 20.875], [8.305, 3.851, 20.511], [9.887, 1.627, 24.562], [2.894, 6.877, 24.563], [10.094, 7.939, 20.029], [9.878, 2.75, 20.358], [6.406, 6.416, 19.194], [2.371, 8.781, 14.844], [6.391, 9.317, 24.511], [8.142, 1.308, 22.737], [4.642, 6.555, 22.744], [2.931, 0.025, 20.848], [9.89, 0.191, 23.036], [4.717, 3.896, 20.375], [6.391, 6.874, 24.562], [9.892, 6.876, 24.561], [4.648, 9.28, 22.55], [4.639, 4.028, 22.554], [2.892, 0.191, 23.035], [6.212, 7.909, 20.524], [8.075, 5.154, 18.91], [1.141, 1.303, 22.752], [4.482, 9.002, 20.47], [4.644, 8.024, 24.135], [9.895, 7.224, 17.041], [2.892, 9.318, 24.504], [8.142, 2.775, 24.131], [6.233, 1.113, 19.155], [6.717, 2.694, 20.251], [8.142, 4.032, 22.549], [6.396, 1.624, 24.56], [8.141, 8.025, 24.136], [9.89, 4.068, 24.507], [6.394, 0.188, 23.035], [2.898, 4.663, 20.833], [0.659, 4.981, 18.56], [8.941, 9.086, 17.273], [8.183, 9.199, 20.413], [9.914, 5.312, 20.862], [1.142, 2.776, 24.14], [4.754, 10.104, 18.686], [2.893, 5.438, 23.04], [9.887, 9.318, 24.508], [0.611, 1.964, 15.993], [0.042, 9.558, 16.115], [6.252, 4.688, 16.159], [6.826, 5.043, 14.081], [8.016, 7.778, 18.711], [4.636, 7.539, 15.208], [2.933, 0.762, 16.807], [5.266, 9.009, 16.694], [6.393, 2.44, 14.881], [4.317, 1.96, 15.61], [0.768, 0.156, 13.53], [9.834, 10.267, 20.976], [4.248, 5.682, 16.668], [6.957, 0.145, 14.482], [4.92, 5.027, 18.76], [6.238, 2.172, 17.422], [2.809, 1.926, 14.098], [5.213, 7.358, 17.855], [2.845, 7.979, 20.292], [0.812, 7.316, 15.382], [1.503, 3.823, 16.817], [9.565, 2.553, 14.682]]}, "structure_after_r2SCAN": {"cell_angstrom": [10.5, 10.5, 30.0], "elements": "O O O O O O O O O O Si O O Si O Si O Si Si Si O O Si O Si Si O O O O O O O O O Si Si Si Si O O O O Si Si Si Si O O O O O O Si O Si Si Si O Si Si O O O Si O O O O O O O O O Hf O O Hf O O O O Hf Hf O Hf Hf O O O O O O O Hf Hf Hf O O O Hf O O O O Hf O O O O O Hf Hf O O O O Hf O O O Hf Hf O O Hf Hf O O O Hf O Hf O O Hf Hf O Hf O Hf O O O O Yb O O O In O In O O Yb Yb O O O O O Yb Yb Yb", "tags": "11111101011001100110110011000111111010000000110010101101010001010100000021221212222211112112111112211221111222121222221121212211222221111121221111111111111111111111", "positions_angstrom": [[5.042, 5.146, 13.181], [2.966, 6.812, 13.181], [9.72, 10.217, 11.284], [3.265, 2.11, 11.308], [10.257, 4.836, 11.361], [0.649, 4.088, 14.162], [4.453, 9.65, 7.198], [8.792, 4.087, 13.306], [8.537, 1.467, 6.75], [8.757, 6.92, 11.324], [3.702, 5.536, 12.428], [7.376, 3.233, 5.437], [0.946, 4.693, 7.439], [6.997, 3.08, 16.138], [5.623, 0.008, 10.933], [6.876, 3.673, 9.36], [5.668, 2.308, 6.962], [5.644, 9.189, 11.876], [1.813, 1.931, 10.57], [7.638, 4.477, 6.478], [7.647, 4.645, 10.434], [6.953, 2.121, 9.889], [7.037, 1.801, 6.222], [3.736, 7.984, 9.258], [10.239, 4.788, 13.009], [10.501, 10.309, 9.902], [4.227, 7.091, 6.851], [0.634, 2.072, 7.03], [2.06, 8.692, 7.332], [7.696, 6.763, 13.796], [3.977, 5.905, 10.86], [4.284, 9.065, 12.785], [8.9, 0.79, 13.563], [2.692, 4.299, 12.592], [9.519, 8.712, 13.354], [10.15, 5.696, 7.462], [8.896, 7.289, 12.919], [1.544, 3.213, 7.768], [5.978, 0.838, 9.609], [6.539, 0.26, 5.845], [0.088, 8.867, 9.164], [5.784, 6.479, 8.827], [7.687, 3.846, 7.976], [4.573, 2.698, 8.088], [3.687, 8.092, 13.935], [4.794, 7.009, 10.005], [0.469, 8.68, 7.582], [9.09, 5.178, 6.337], [5.741, 7.844, 10.993], [5.279, 3.87, 9.002], [6.911, 9.326, 12.813], [10.352, 9.984, 6.806], [1.011, 2.384, 11.972], [9.912, 10.216, 12.881], [9.738, 0.863, 8.937], [2.512, 2.695, 12.674], [5.798, 6.813, 7.22], [9.05, 5.536, 10.488], [4.536, 1.378, 9.044], [9.944, 0.983, 7.336], [3.575, 8.362, 7.668], [10.257, 6.389, 13.452], [6.461, 5.6, 6.391], [1.495, 0.408, 10.134], [6.073, 9.755, 7.062], [5.129, -0.026, 15.183], [9.519, 5.755, 8.956], [6.605, 8.215, 6.91], [3.15, 3.108, 7.427], [6.627, 10.364, 8.477], [1.504, 2.949, 9.356], [10.481, 7.232, 7.065], [4.77, 1.076, 22.429], [3.678, 3.624, 16.236], [1.268, 7.797, 23.819], [1.265, 9.051, 22.236], [1.989, 2.573, 18.62], [6.516, 5.213, 22.718], [6.488, 5.004, 20.633], [1.27, 6.326, 22.431], [6.516, 3.838, 24.189], [8.264, 9.053, 22.236], [10.017, 5.214, 22.718], [4.769, 2.546, 23.82], [8.588, 3.042, 16.196], [1.141, 3.786, 19.978], [9.834, 6.177, 18.584], [7.505, 9.214, 15.913], [8.267, 6.328, 22.428], [2.242, 5.918, 16.118], [4.536, 1.904, 19.361], [1.27, 3.8, 22.239], [1.418, 10.019, 18.507], [8.124, 10.225, 18.463], [1.574, 0.196, 15.306], [1.302, 8.984, 20.136], [2.906, 0.827, 18.606], [3.019, 1.398, 24.246], [3.017, 3.839, 24.197], [6.57, 10.263, 20.586], [8.436, 3.691, 20.197], [10.012, 1.399, 24.246], [3.019, 6.649, 24.246], [10.258, 7.778, 19.68], [10.013, 2.617, 20.03], [6.534, 6.257, 18.94], [2.47, 8.786, 14.782], [6.517, 9.089, 24.194], [8.268, 1.081, 22.42], [4.767, 6.328, 22.427], [3.066, -0.166, 20.57], [10.015, -0.037, 22.719], [4.835, 3.749, 20.081], [6.516, 6.647, 24.245], [10.017, 6.649, 24.244], [4.773, 9.052, 22.234], [4.764, 3.801, 22.238], [3.017, -0.037, 22.718], [6.333, 7.72, 20.284], [8.189, 5.001, 18.618], [1.266, 1.076, 22.436], [4.617, 8.803, 20.164], [4.769, 7.797, 23.818], [9.971, 7.078, 16.764], [3.018, 9.09, 24.187], [8.267, 2.547, 23.815], [6.353, 0.952, 18.906], [6.864, 2.532, 19.94], [8.267, 3.805, 22.233], [6.522, 1.396, 24.243], [8.266, 7.798, 23.82], [10.016, 3.841, 24.19], [6.52, -0.039, 22.718], [3.024, 4.522, 20.56], [0.774, 4.847, 18.272], [9.023, 8.932, 17.042], [8.304, 9.033, 20.128], [10.019, 5.156, 20.565], [1.267, 2.549, 23.823], [4.865, 9.982, 18.439], [3.018, 5.211, 22.723], [10.012, 9.09, 24.191], [0.72, 1.902, 15.834], [0.114, 9.496, 15.972], [6.417, 4.62, 16.01], [6.898, 4.883, 13.902], [8.127, 7.621, 18.48], [4.715, 7.488, 15.048], [3.056, 0.688, 16.637], [5.369, 8.933, 16.504], [6.513, 2.444, 14.647], [4.434, 1.896, 15.481], [0.853, 0.095, 13.441], [9.959, 10.066, 20.674], [4.383, 5.633, 16.445], [7.04, 0.122, 14.35], [5.045, 4.896, 18.497], [6.297, 2.024, 17.161], [2.879, 1.887, 14.011], [5.318, 7.276, 17.692], [2.973, 7.811, 19.974], [0.957, 7.246, 15.205], [1.634, 3.793, 16.518], [9.697, 2.494, 14.536]]}, "run_times": ["melt and quench of 2 cells with the learned potential PET-MAD, 64 runs (164 atoms): 4,088 to 6,541 s each on 4 vCPUs (AMD EPYC).", "r²SCAN relaxation in VASP, 127 runs (164 atoms): 902 to 9,894 s each on 16 vCPUs (AMD EPYC, Intel Xeon).", "HSE06 single point in VASP, 4 runs (164 atoms): 1,234 to 2,274 s each on 16 vCPUs (AMD EPYC).", "r²SCAN relaxation in VASP, with no result as it passed its time limit: 24,004 s on 16 vCPUs (AMD EPYC)."]}